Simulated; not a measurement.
{"series": "Ions by the loss of Et from TiEtClₙ, in the gas", "what_changes": "the number of Cl ligands, n", "about": "These values are gathered from the members' own records, and the series may have further members that aren't given here. A pair of members is compared in the methods that have both. The methods disagree on it if two put it in opposite orders, each by more than any stated margin, and it's otherwise too close to tell if one is within that margin. Signs are counted likewise. A percentage is null where the mean size is within the margin. Agreement between methods doesn't show that they're right.", "quantities": [{"quantity": "the threshold at 0 K of dissociative attachment, with the electron on what is lost, in eV", "methods_and_checks": ["A threshold is the least energy that an electron has to bring for the parts at rest, with no barrier or resonance calculated, and a negative one means that the step gives out energy. Single points in PySCF, in a triple-zeta basis with diffuse functions (quadruple zeta for CCSD(T)), on ωB97X-D3(BJ) structures, with a shared spin–orbit shift and, unless the value is vertical, zero-point energy. A member may never have been made. Each ion has the lowest form that any start reached. Other isomers weren't searched for, and may lie lower. Thresholds of attachment aren't checked against measurements."], "members": [{"member": "e⁻ + TiEt → Ti + C2H5⁻", "note": "The methods disagree on the spin of Ti: the quintet is lower in r²SCAN-D4, by up to 0.37 eV. The relaxed Ti is taken as the triplet in every method.", "ωB97M-V": 2.06, "PBE0-D3(BJ)": 2.59, "r²SCAN-D4": 2.95, "B2GP-PLYP-D3(BJ)": 2.08, "CCSD(T)": 1.99}, {"member": "e⁻ + TiEtCl → TiCl + C2H5⁻", "note": "TiEtCl has 1 further Ti–H contact at a bonding distance (2.10 Å).", "ωB97M-V": 2.79, "PBE0-D3(BJ)": 2.85, "r²SCAN-D4": 2.86, "B2GP-PLYP-D3(BJ)": 2.87, "CCSD(T)": 2.93}, {"member": "e⁻ + TiEtCl2 → TiCl2 + C2H5⁻", "note": "TiEtCl2 has 1 further Ti–C contact at a bonding distance (2.44 Å) and 1 further Ti–H contact at a bonding distance (2.06 Å).", "ωB97M-V": 2.55, "PBE0-D3(BJ)": 2.71, "r²SCAN-D4": 2.82, "B2GP-PLYP-D3(BJ)": 2.66, "CCSD(T)": 2.73}, {"member": "e⁻ + TiEtCl3 → TiCl3 + C2H5⁻", "ωB97M-V": 2.23, "PBE0-D3(BJ)": 2.42, "r²SCAN-D4": 2.6, "B2GP-PLYP-D3(BJ)": 2.58, "CCSD(T)": 2.53}], "agreement": {"margin": 0.05, "all methods": {"on_each_member's_sign": {"agree": 4, "disagree": 0}, "on_each_pair's_order": {"agree": 2, "disagree": 3, "too_close_to_tell": 1}}, "PBE0-D3(BJ) against ωB97M-V": {"on_each_member's_sign": {"agree": 4, "disagree": 0}, "on_each_pair's_order": {"agree": 5, "disagree": 1}, "mean_difference": 0.235, "mean_absolute_difference_as_percent_of_the_mean_size": 9.8, "mean_absolute_difference_in_changes_between_members_as_percent_of_their_mean_size": 57.4}, "r²SCAN-D4 against ωB97M-V": {"on_each_member's_sign": {"agree": 4, "disagree": 0}, "on_each_pair's_order": {"agree": 2, "disagree": 3, "too_close_to_tell": 1}, "mean_difference": 0.4, "mean_absolute_difference_as_percent_of_the_mean_size": 16.6, "mean_absolute_difference_in_changes_between_members_as_percent_of_their_mean_size": 102.0}, "B2GP-PLYP-D3(BJ) against ωB97M-V": {"on_each_member's_sign": {"agree": 4, "disagree": 0}, "on_each_pair's_order": {"agree": 6, "disagree": 0}, "mean_difference": 0.14, "mean_absolute_difference_as_percent_of_the_mean_size": 5.8, "mean_absolute_difference_in_changes_between_members_as_percent_of_their_mean_size": 40.6}, "CCSD(T) against ωB97M-V": {"on_each_member's_sign": {"agree": 4, "disagree": 0}, "on_each_pair's_order": {"agree": 6, "disagree": 0}, "mean_difference": 0.138, "mean_absolute_difference_as_percent_of_the_mean_size": 7.2, "mean_absolute_difference_in_changes_between_members_as_percent_of_their_mean_size": 45.8}}}, {"quantity": "the threshold at 0 K of dissociative ionisation, in eV", "methods_and_checks": ["A threshold is the least energy that an electron has to bring for the parts at rest, with no barrier or resonance calculated, and a negative one means that the step gives out energy. Single points in PySCF, in a triple-zeta basis with diffuse functions (quadruple zeta for CCSD(T)), on ωB97X-D3(BJ) structures, with a shared spin–orbit shift and, unless the value is vertical, zero-point energy. A member may never have been made. Each ion has the lowest form that any start reached. Other isomers weren't searched for, and may lie lower. The check that follows covers only the members that are marked as within it. On 16 measured thresholds of dissociative ionisation (of halomethanes, three hydrides and three carbonyls), ωB97M-V is off by a mean of 0.25 eV (2.1%), which passes the limit of 3% that was set beforehand, as do its trends."], "members": [{"member": "e⁻ + TiEt → Ti⁺ + C2H5 + 2 e⁻", "note": "ωB97M-V is 0.44 eV from CCSD(T) for this value, so the main value is unsure.", "ωB97M-V": 8.41, "PBE0-D3(BJ)": 8.62, "r²SCAN-D4": 8.62, "B2GP-PLYP-D3(BJ)": 8.56, "CCSD(T)": 8.85}, {"member": "e⁻ + TiEtCl → TiCl⁺ + C2H5 + 2 e⁻", "note": "TiEtCl has 1 further Ti–H contact at a bonding distance (2.10 Å).", "ωB97M-V": 9.46, "PBE0-D3(BJ)": 9.52, "r²SCAN-D4": 9.6, "B2GP-PLYP-D3(BJ)": 9.49, "CCSD(T)": 9.7}, {"member": "e⁻ + TiEtCl3 → TiCl3⁺ + C2H5 + 2 e⁻", "ωB97M-V": 11.16, "PBE0-D3(BJ)": 11.01, "r²SCAN-D4": 10.83, "B2GP-PLYP-D3(BJ)": 11.0, "CCSD(T)": 11.16}], "agreement": {"margin": 0.05, "all methods": {"on_each_member's_sign": {"agree": 3, "disagree": 0}, "on_each_pair's_order": {"agree": 3, "disagree": 0}}, "PBE0-D3(BJ) against ωB97M-V": {"on_each_member's_sign": {"agree": 3, "disagree": 0}, "on_each_pair's_order": {"agree": 3, "disagree": 0}, "mean_difference": 0.04, "mean_absolute_difference_as_percent_of_the_mean_size": 1.4, "mean_absolute_difference_in_changes_between_members_as_percent_of_their_mean_size": 13.1}, "r²SCAN-D4 against ωB97M-V": {"on_each_member's_sign": {"agree": 3, "disagree": 0}, "on_each_pair's_order": {"agree": 3, "disagree": 0}, "mean_difference": 0.00667, "mean_absolute_difference_as_percent_of_the_mean_size": 2.3, "mean_absolute_difference_in_changes_between_members_as_percent_of_their_mean_size": 19.6}, "B2GP-PLYP-D3(BJ) against ωB97M-V": {"on_each_member's_sign": {"agree": 3, "disagree": 0}, "on_each_pair's_order": {"agree": 3, "disagree": 0}, "mean_difference": 0.00667, "mean_absolute_difference_as_percent_of_the_mean_size": 1.2, "mean_absolute_difference_in_changes_between_members_as_percent_of_their_mean_size": 11.3}, "CCSD(T) against ωB97M-V": {"on_each_member's_sign": {"agree": 3, "disagree": 0}, "on_each_pair's_order": {"agree": 3, "disagree": 0}, "mean_difference": 0.227, "mean_absolute_difference_as_percent_of_the_mean_size": 2.3, "mean_absolute_difference_in_changes_between_members_as_percent_of_their_mean_size": 16.0}}}, {"quantity": "the threshold at 0 K of dissociative attachment, with the electron on what remains, in eV", "methods_and_checks": ["A threshold is the least energy that an electron has to bring for the parts at rest, with no barrier or resonance calculated, and a negative one means that the step gives out energy. Single points in PySCF, in a triple-zeta basis with diffuse functions (quadruple zeta for CCSD(T)), on ωB97X-D3(BJ) structures, with a shared spin–orbit shift and, unless the value is vertical, zero-point energy. A member may never have been made. Each ion has the lowest form that any start reached. Other isomers weren't searched for, and may lie lower. Thresholds of attachment aren't checked against measurements."], "members": [{"member": "e⁻ + TiEt → Ti⁻ + C2H5", "ωB97M-V": 1.75, "PBE0-D3(BJ)": 1.81, "r²SCAN-D4": 1.68, "B2GP-PLYP-D3(BJ)": 1.85, "CCSD(T)": 1.86}, {"member": "e⁻ + TiEtCl → TiCl⁻ + C2H5", "note": "TiEtCl has 1 further Ti–H contact at a bonding distance (2.10 Å).", "ωB97M-V": 1.38, "PBE0-D3(BJ)": 1.48, "r²SCAN-D4": 1.54, "B2GP-PLYP-D3(BJ)": 1.4, "CCSD(T)": 1.41}, {"member": "e⁻ + TiEtCl3 → TiCl3⁻ + C2H5", "note": "ωB97M-V is 0.54 eV from CCSD(T) for this value, so the main value is unsure. CCSD(T) is unsure, since its triples move it by 0.80 eV for this value.", "ωB97M-V": -0.19, "PBE0-D3(BJ)": 0.0, "r²SCAN-D4": 0.32, "B2GP-PLYP-D3(BJ)": 0.24, "CCSD(T)": 0.35}], "agreement": {"margin": 0.05, "all methods": {"on_each_member's_sign": {"agree": 2, "disagree": 1}, "on_each_pair's_order": {"agree": 3, "disagree": 0}}, "PBE0-D3(BJ) against ωB97M-V": {"on_each_member's_sign": {"agree": 2, "disagree": 0, "too_close_to_tell": 1}, "on_each_pair's_order": {"agree": 3, "disagree": 0}, "mean_difference": 0.117, "mean_absolute_difference_as_percent_of_the_mean_size": 10.5, "mean_absolute_difference_in_changes_between_members_as_percent_of_their_mean_size": 6.7}, "r²SCAN-D4 against ωB97M-V": {"on_each_member's_sign": {"agree": 2, "disagree": 1}, "on_each_pair's_order": {"agree": 3, "disagree": 0}, "mean_difference": 0.2, "mean_absolute_difference_as_percent_of_the_mean_size": 22.3, "mean_absolute_difference_in_changes_between_members_as_percent_of_their_mean_size": 29.9}, "B2GP-PLYP-D3(BJ) against ωB97M-V": {"on_each_member's_sign": {"agree": 2, "disagree": 1}, "on_each_pair's_order": {"agree": 3, "disagree": 0}, "mean_difference": 0.183, "mean_absolute_difference_as_percent_of_the_mean_size": 16.6, "mean_absolute_difference_in_changes_between_members_as_percent_of_their_mean_size": 21.1}, "CCSD(T) against ωB97M-V": {"on_each_member's_sign": {"agree": 2, "disagree": 1}, "on_each_pair's_order": {"agree": 3, "disagree": 0}, "mean_difference": 0.227, "mean_absolute_difference_as_percent_of_the_mean_size": 20.5, "mean_absolute_difference_in_changes_between_members_as_percent_of_their_mean_size": 26.3}}}]}